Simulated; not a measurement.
{"formula": "CrB2", "space_group": "P6/mmm", "property": "phonon-limited electrical resistivity", "method": {"name": "An attempt at harmonic phonons and their coupling to each spin's electrons by linear response in PBEsol, without spin–orbit coupling, and then at the Boltzmann equation with the spins held as they came out, whose result our own script scales to the converged plasma energies", "program": "dft"}, "notes": ["Magnons and disorder of the spins are left out. They add to the resistivity and mix the two spins' currents, the more so the nearer the ordering temperature is, which isn't calculated here.", "These numbers are for spins that are held in order, which can itself make directions differ. If the real crystal orders only below 300 K, or not at all, then at 300 K its current isn't polarised, and any disordered moments may scatter more than the phonons do.", "It's in PBEsol since the DFT code's linear response in r²SCAN doesn't take magnets.", "The remaining notes are on the crystal's structure and ground state.", "A non-collinear magnetic order, of which none was calculated, may be lower.", "r²SCAN can give a metal moments that are too large, or that the real one lacks, and can choose the wrong order."], "caution": "Some of these results are doubtful; see the notes after them.", "structure": {"cell": {"a": 2.965, "c": 3.082}, "sites": [["Cr", "1a", 0, 0, 0], ["B", "2d", "1/3", "2/3", 0.5]], "relaxed_in": "r²SCAN", "starting_structure": "a measured one from the Crystallography Open Database"}, "values": {"resistivity_300K_microohm_cm": null}, "measured": ["The measured Néel temperature is 88.5 K, from the heat capacity, on a single crystal (Bauer et al., arXiv:1412.1629, 2014)."], "ground_state": {"method": "r²SCAN", "program": "dft", "energy_above_hull_meV_per_atom": 0, "magnetic_order": "antiferromagnetic"}, "notes_on_the_results": {"notes": ["No value is given. PBEsol loses or turns 47% of its moments, so the response would be of another state than the ground state's. Either state may be the real one.", "The run's numbers follow all the same. They may be far off.", "The DFT code relaxed the crystal again in PBEsol, starting from the ground state's magnetic order, where its volume is 4.4% smaller. The moments within its atoms' spheres are 47% smaller than the ground state's. Linear response gave its harmonic phonons and their coupling to each spin's electrons, on a mesh that stands for a supercell 12 Å wide.", "With the spins held as they came out, the Boltzmann equation gives a perfect crystal 33.9 μΩ cm from phonons at 300 K, as the inverse of its mean conductivity. Its principal values are 27.8, 30.5 and 50.5. The mean free path, weighted by the current, is 3.41 nm.", "Carriers, in PBEsol: those of each spin have a plasma energy of 3.11 eV and 0.23 states per eV per atom, with λ = 0.62 and λ_tr = 0.70. λ_tr counts each collision by how much it turns the current.", "The two spins conduct alike along every direction, so the current isn't polarised.", "By Drude's formula, the resistivity is scaled from the plasma energies on the Fermi surface's mesh to the converged ones. On half as many points along each axis of that mesh, it differs by up to 3%. For any spin that carries much of the current, the full mesh's density of states is within 3% of the converged one. The phonons' own mesh wasn't refined.", "The remaining notes are on the crystal's structure and ground state.", "In its magnetic order, a distortion strains the crystal by up to 0.5%, which is averaged out in the structure that is given."], "on_the_method": {"known_error": "It leaves out magnons and disorder of the spins, and in our tests it gave 0.24 to 0.79 times the measured resistivities of seven magnets that are ordered at 300 K, and Fe's current a polarisation of 21%, against 77% measured in a film (arXiv:2412.20531). Those runs had passed the checks that this one failed."}}, "run_times": {"this_property": ["PBEsol single point, 2 runs (6 atoms, spin-polarised): 5 s (192 k-points) and 10 s (1,848 k-points) on 4 vCPUs (AMD EPYC).", "PBEsol relaxation (6 atoms, 810 k-points, spin-polarised, 7 steps): 12 s on 4 vCPUs (AMD EPYC).", "PBEsol DFPT electron–phonon coupling with its ground state and Boltzmann resistivity (6 atoms, 864 k-points, 32-point q-mesh, 10,976-point fine k- and q-mesh, spin-polarised): 24 min on 60 vCPUs (Intel Xeon).", "Together these used 24 vCPU-hours."]}}